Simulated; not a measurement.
{"formula": "SrLa2F8", "space_group": "Cm", "property": "Seebeck coefficient against doping and temperature", "of": {"carriers": "electrons"}, "method": {"name": "Boltzmann equation at a constant relaxation time, on HSE06's bands with spin–orbit coupling", "program": "The DFT code and BoltzTraP2 26.3.1", "known_error": "In our only tests with gaps over 1 eV in r²SCAN, on three oxides and TiCoSb, whose gaps reach 2.2 eV, it fell short of all 14 measured coefficients, typically by a third. Our tests had bands that were fitted to HSE06's levels at fewer k-points."}, "notes": ["Each mass is that of one parabolic band with as many electrons and the same conductivity or Seebeck coefficient.", "The values without an axis are for grains of all orientations side by side. In so low a symmetry the axes are the conductivity's principal ones, which are found anew at each doping and temperature.", "While one sign of carrier conducts, the coefficient depends on how the relaxation time changes with energy, and not on its length. The second set of values has scattering in proportion to the density of states, which in doped crystals missed measurements by more, nearly always falling short, and sometimes had the wrong sign.", "The highest power factor is sought among the dopings of 10¹⁷ to 10²¹ per cm³ that give the coefficient the carriers' own sign, and leave the Fermi level within 0.5 eV of the gap.", "Doping only moves the Fermi level in the static crystal's bands, which is crude at 10²¹ per cm³. Phonon drag and polarons are left out, and whether the crystal can be so doped or so heated isn't calculated.", "The remaining notes are on the crystal's structure and ground state.", "The gap of a halide in r²SCAN is typically 25 to 35% too narrow, by our tests."], "structure": {"cell": {"a": 7.289, "b": 10.835, "c": 4.458, "beta": 105.52}, "sites": [["Sr", "2a", 0, 0, 0], ["La", "4b", 0.0111, 0.3204, 0.3853], ["F", "2a", 0.3737, 0, 0.0828], ["F", "2a", 0.6507, 0, 0.6872], ["F", "4b", -0.0016, 0.2322, 0.8763], ["F", "4b", 0.1976, 0.1337, 0.4412], ["F", "4b", 0.3141, 0.3656, 0.2851]], "relaxed_in": "r²SCAN", "starting_structure": "a calculated one from the Alexandria database"}, "values": {"net_doping_per_cm3": [1e+18, 1e+19, 1e+20, 1e+21], "seebeck_coefficient_microvolt_per_K": {"300 K": [-469, -274, -107, -27], "600 K": [-561, -364, -179, -53], "900 K": [-617, -419, -228, -75]}, "seebeck_coefficient_with_scattering_by_density_of_states_microvolt_per_K": {"300 K": [-420, -227, -70, 0], "600 K": [-506, -310, -127, -4], "900 K": [-556, -358, -168, -15]}, "seebeck_coefficient_by_axis_microvolt_per_K": {"best conducting": {"300 K": [-470, -276, -109, -29], "600 K": [-564, -367, -182, -56], "900 K": [-620, -423, -232, -78]}, "second": {"300 K": [-468, -274, -106, -26], "600 K": [-560, -363, -177, -51], "900 K": [-615, -417, -226, -74]}, "third": {"300 K": [-467, -273, -106, -25], "600 K": [-558, -361, -176, -49], "900 K": [-612, -415, -224, -70]}}, "conductivity_over_relaxation_time_1e18_per_ohm_m_s": {"300 K": [0.033, 0.33, 3.1, 21], "600 K": [0.03, 0.3, 2.9, 20], "900 K": [0.027, 0.27, 2.6, 18]}, "conductivity_over_relaxation_time_by_axis_1e18_per_ohm_m_s": {"best conducting": {"300 K": [0.042, 0.42, 4.0, 29], "600 K": [0.039, 0.39, 3.8, 28], "900 K": [0.035, 0.35, 3.4, 25]}, "second": {"300 K": [0.03, 0.3, 2.8, 18], "600 K": [0.027, 0.27, 2.6, 18], "900 K": [0.024, 0.24, 2.3, 16]}, "third": {"300 K": [0.027, 0.27, 2.5, 16], "600 K": [0.024, 0.24, 2.3, 15], "900 K": [0.021, 0.21, 2.0, 14]}}, "fermi_level_above_the_conduction_band_bottom_eV": {"300 K": [-0.08, -0.01, 0.08, 0.35], "600 K": [-0.21, -0.09, 0.06, 0.34], "900 K": [-0.37, -0.19, 0.01, 0.31]}, "conductivity_mass_in_electron_masses": {"300 K": [0.85, 0.86, 0.91, 1.3], "600 K": [0.93, 0.94, 0.98, 1.4], "900 K": [1.0, 1.0, 1.1, 1.5]}, "seebeck_mass_in_electron_masses": {"300 K": [0.83, 0.83, 0.84, 0.91], "600 K": [0.85, 0.85, 0.86, 0.89], "900 K": [0.87, 0.87, 0.87, 0.86]}, "highest_power_factor_over_relaxation_time_1e10_W_per_m_K2_s": {"300 K": 3.7, "600 K": 9.5, "900 K": 15}, "doping_at_that_power_factor_per_cm3": {"300 K": 7e+19, "600 K": 2e+20, "900 K": 3e+20}, "seebeck_coefficient_at_that_power_factor_microvolt_per_K": {"300 K": -133, "600 K": -144, "900 K": -156}, "gap_of_these_bands_eV": 8.99}, "ground_state": {"method": "r²SCAN", "program": "dft", "energy_above_hull_meV_per_atom": 72, "magnetic_order": "none"}, "notes_on_the_results": {"notes": ["HSE06's levels were calculated at every k-point. A rough fit to them, from r²SCAN's bands, served only to choose the first of those k-points.", "The bands have a gap of 8.99 eV, against a gap of 7.29 eV in r²SCAN with spin–orbit coupling. HSE06 places f bands only roughly, so these results would be unreliable if the narrow f bands of La lay near a band edge, which this calculation doesn't tell.", "Within 0.3 eV of their bottom, the conduction bands have minima at Γ (one valley).", "The sums count the calculated bands' states within 1.2 eV of the band edges, with BoltzTraP2's limit on the Fermi function's argument (fd._FD_XMAX) set to 60. For the second set, our script finds the mean squared velocity at each energy in bins of 0.005 meV, on up to eight randomly shifted k-meshes.", "BoltzTraP2 interpolated the bands from 181 k-points that symmetry leaves distinct, and misses further points near the edges by about 1 meV. As a check, the sums were repeated with those further points in the interpolation, with other random shifts. That changes the given tables of Seebeck coefficients and conductivities by 1% or less, with a coefficient's size taken as at least 86 μV/K and at most 500."]}, "run_times": {"this_property": ["r²SCAN+SOC single point with band energies, 5 runs (11 atoms, 75 k-points): from 13 s (bands at 11 k-points) to 46 s (bands at 98 k-points) on 16 vCPUs (Intel Xeon), summing to 2.9 min.", "Gaussian-process model of a hybrid's correction to the bands, 5 runs: 1 to 6 s each on 4 vCPUs (AMD EPYC), summing to 16 s.", "HSE06+SOC single point with band energies, 4 runs (11 atoms, 24 k-points, light settings): from 2.7 min (bands at 24 k-points) to 3.2 min (bands at 19 k-points) on 16 vCPUs (Intel Xeon), summing to 11 min.", "HSE06+SOC single point with band energies, 2 runs (11 atoms, 24 k-points, light settings): 24 min (bands at 138 k-points) and 24 min (bands at 137 k-points) on 16 vCPUs (Intel Xeon).", "BoltzTraP2, band interpolation and Boltzmann transport, 2 runs (11 atoms, 44 bands): 54 s (213 irreducible k-points) and 74 s (181 irreducible k-points) on 4 vCPUs (AMD EPYC).", "BoltzTraP2, band interpolation and search for valleys (11 atoms, 44 bands, 181 irreducible k-points): 4 s on 4 vCPUs (AMD EPYC).", "Together these used 17 vCPU-hours."]}}